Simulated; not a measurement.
{"formula": "Ca4Hg3Sb", "space_group": "I4/mmm", "property": "Bader charges", "method": {"name": "r²SCAN, with Bader's analysis of the density", "program": "our DFT code", "known_error": "In our tests on over 100 crystals, our DFT code's and VASP's mean charges of an element differed by 0.01 e in the median, and by about 0.3 e at most, in perchlorates, where our DFT code's match a calculation with all the electrons."}, "notes": ["Sites are numbered by element in the order of the structure's list, and are given only where an element's atoms differ by 0.05 e or more.", "A Bader charge is not an oxidation state: in a salt it's usually smaller, and in an alloy it also counts how the atoms share the space.", "Our own script averages the atoms' charges, and gives any maximum of the density on a bond between two like atoms of a non-metal or metalloid to those atoms.", "Electrons between the atoms, as in an electride, count as an atom's unless the density has a maximum there.", "The values leave out spin–orbit coupling."], "values": {"mean_charges_e": {"Ca": 1.37, "Hg": -1.26, "Sb": -1.69}, "charges_of_unlike_sites_e": {"Hg1": -1.03, "Hg2": -1.38}, "mean_basin_volumes_Å3": {"Ca": 15.1, "Hg": 37.2, "Sb": 45.4}}, "structure": {"cell": {"a": 5.296, "c": 15.489}, "sites": [["Ca", "8g", 0, 0.5, 0.1298], ["Hg", "2a", 0, 0, 0], ["Hg", "4e", 0, 0, 0.2428], ["Sb", "2b", 0, 0, 0.5]], "relaxed_in": "r²SCAN", "starting_structure": "a calculated one from the Alexandria database"}, "ground_state": {"method": "r²SCAN", "program": "our DFT code", "energy_above_hull_meV_per_atom": 24, "magnetic_order": "none"}, "run_times": {"this_property": ["Our DFT code, r²SCAN single point with Bader charges (8 atoms, 392 k-points): 33 s on 4 vCPUs (Intel Xeon)."]}}